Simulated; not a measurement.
{"formula": "BaAg3As2", "space_group": "C2/m", "property": "plasma frequency and Fermi velocity", "method": {"name": "r²SCAN", "program": "The DFT code and BoltzTraP2 26.3.1", "known_error": "In our tests on 28 metals, its plasma frequencies missed the measured ones by 13% in the median and were mostly too high, most of all in the magnets Fe and FeSn, at 1.7 and 2.6 times the measured."}, "notes": ["BoltzTraP2 interpolated the bands from 4424 irreducible k-points. The sums over the Fermi surface are at 300 K, without spin–orbit coupling. The plasma frequency is Drude's, unscreened. All electrons are taken to have one mean free path λ, which isn't calculated. Correlations that make electrons heavier are left out."], "structure": {"cell": {"a": 16.711, "b": 4.468, "c": 8.042, "beta": 114.81}, "sites": [["Ba", "4i", 0.1468, 0, 0.0664], ["Ag", "4i", 0.0474, 0, 0.3858], ["Ag", "4i", 0.3106, 0, 0.5544], ["Ag", "4i", 0.4065, 0, 0.3329], ["As", "4i", 0.1929, 0, 0.6979], ["As", "4i", 0.4801, 0, 0.8249]], "relaxed_in": "r²SCAN", "starting_structure": "a calculated one from the Alexandria database"}, "values": {"plasma_frequency_eV": 2.2, "rms_fermi_velocity_1e5_m_per_s": 4.36, "resistivity_times_mean_free_path_1e-16_ohm_m2": 49.1, "lowest_plasma_frequency_eV": 1.18, "highest_plasma_frequency_eV": 2.76, "resistivity_times_mean_free_path_along_best_axis_1e-16_ohm_m2": 34.0, "resistivity_times_mean_free_path_along_worst_axis_1e-16_ohm_m2": 121}, "ground_state": {"method": "r²SCAN", "program": "dft", "energy_above_hull_meV_per_atom": 20, "magnetic_order": "none"}, "notes_on_the_results": {"notes": ["The plasma frequency is 2.76 eV along b, 2.35 at 3° from c and 1.18 at 3° from the normal to the bc plane, with a root mean square of 2.20. On their own k-mesh, these sums have 0.22 states per eV and atom at the Fermi level.", "The resistivity times λ is 34.0 × 10⁻¹⁶ Ω m² along b, 42.9 at 2° from c and 121 at 2° from the normal to the bc plane, with a harmonic mean of 49.1."]}, "run_times": {"this_property": ["r²SCAN single point with band energies, 14 runs (12 atoms, 200 k-points): from 17 s (bands at 85 k-points) to 55 s (bands at 885 k-points) on 16 vCPUs (AMD EPYC), summing to 8.0 min.", "BoltzTraP2, band interpolation and Boltzmann transport, 4 runs (12 atoms, 4 bands): from 3 s (85 irreducible k-points) to 12 s (1,679 irreducible k-points) on 4 vCPUs (AMD EPYC), summing to 22 s.", "BoltzTraP2, band interpolation and Boltzmann transport (12 atoms, 4 bands, 4,424 irreducible k-points): 35 s on 32 vCPUs (AMD EPYC).", "Together these used 2.5 vCPU-hours."]}}